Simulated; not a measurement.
{"formula": "SrRuO4", "space_group": "I4_1/a", "property": "altermagnetism and spin splitting", "method": {"name": "r²SCAN", "program": "our DFT code", "known_error": "Its classing of a given order agreed with a second analysis for all 137 antiferromagnets in our tests, so it is as sure as the calculated order and structure."}, "notes": ["These values belong to the calculated collinear order, which may well not be the real one, and another order would have others.", "In the calculated order, spins are opposed in half of the Ru–Ru pairs at 4.05 Å and in all at 5.38 Å. The real crystal's pattern can be another.", "The remaining notes are on the crystal's structure and ground state.", "r²SCAN can choose the wrong magnetic order, or give one to a crystal that really has none."], "caution": "The crystal's structure or ground state is in some doubt; see the notes after the results.", "structure": {"origin_choice": 2, "cell": {"a": 5.379, "c": 12.096}, "sites": [["Sr", "4a", 0, 0.25, 0.125], ["Ru", "4b", 0, 0.25, 0.625], ["O", "16f", 0.1368, 0.0102, 0.7052]], "relaxed_in": "r²SCAN", "starting_structure": "a calculated one from the Open Quantum Materials Database"}, "values": {"is_altermagnet": false, "largest_spin_moment_within_a_sphere_μB": 0.8}, "ground_state": {"method": "r²SCAN", "program": "our DFT code", "energy_above_hull_meV_per_atom": 0, "magnetic_order": "antiferromagnetic"}, "notes_on_the_results": {"notes": ["It isn't an altermagnet, since a translation takes one spin's atoms to the other's, which makes the two spins' bands the same at every k-point. None of the orders that were searched is one.", "The remaining notes are on the crystal's structure and ground state.", "An estimate puts this formula's other structure higher. It rests on a stored DFT result in VASP's r²SCAN, shifted by a fit to the scale of our DFT code's r²SCAN. Only the shift depends on a structure that a learned potential relaxed.", "Without a U, the gap in r²SCAN of a compound with moments on an open d shell can be several times too narrow.", "The ground state leaves out spin–orbit coupling, which is strong on Ru, and can change or remove the moments, and with them the order and any gap."]}}